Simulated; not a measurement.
{"formula": "Ti2ON", "space_group": "P4/mmm", "property": "surface energy and work function", "of": {"face": "(1 1 0)", "termination": "Ti2ON, with Ti2ON at 2.12 Å beneath it as cut"}, "method": {"name": "r²SCAN on a slab", "program": "dft", "known_error": "In our r²SCAN tests on four faces of Fe and Ni, work functions were 0.25 to 1.0 eV too low, and Fe's mean surface energy matched measurement; other magnets' are untested."}, "notes": ["The slab was started in the crystal's magnetic order, and no other was tried at the face.", "The surface stress is rough: in our test on one face of a metal, it went from 0.8 to 1.9 N/m with the mesh and the thickness.", "The moments are sizes, for each element's outermost atoms, however deep those lie. Each is within a sphere whose radius is about 0.4 of its atom's shortest bond, so a change in that bond at the face changes the value by that alone.", "The cut breaks 11.1 Ti–N (2.12 Å) and 11.1 Ti–O (2.12 Å) bonds per nm², for the two new faces together.", "The slab is bare and stoichiometric. A learned potential (PET-OMat) chose its cut and starting positions, from which r²SCAN relaxed it, with its middle held. A reconstruction may have been missed, and no other thickness was tried."], "caution": "Some of these results are doubtful; see the notes after them.", "structure": {"cell": {"a": 3, "c": 4.247}, "sites": [["Ti", "1a", 0, 0, 0], ["Ti", "1d", 0.5, 0.5, 0.5], ["O", "1b", 0, 0, 0.5], ["N", "1c", 0.5, 0.5, 0]], "relaxed_in": "r²SCAN", "starting_structure": "an ordered model of a disordered alloy, made by putting other elements into a structure from the Materials Project or the Crystallography Open Database and relaxing it with the learned potential PET-OMat", "slab": {"atoms": 40, "thickness_A": 10.6, "surface_cell": {"a": 6.0, "b": 6.0, "gamma": 90.1}}}, "values": {"surface_energy_J_per_m2": 1.18, "work_function_eV": 2.48, "tensile_surface_stress_averaged_over_directions_N_per_m": 5.2, "outer_atoms_move_out_from_slab_middle_A": {"Ti": -0.14, "O": 0.12, "N": 0.13}, "moment_within_spheres_of_topmost_atoms_μB": {"Ti": 0.14}, "their_moment_within_spheres_in_the_crystal_μB": {"Ti": {"least": 0, "greatest": 0.33}}}, "ground_state": {"method": "r²SCAN", "program": "dft", "energy_above_hull_meV_per_atom": 130, "magnetic_order": "antiferromagnetic", "kind_of_order_is_decided_in_this_method": false}, "notes_on_the_results": {"notes": ["Relaxed in a learned potential, the crystal itself gains a little by distorting, which may have lowered this surface energy by up to 0.08 J/m².", "The remaining notes are on the crystal's structure and ground state.", "The magnetic order is undecided, since the lowest states are too close to rank with confidence. Only some starts reach its moments, and DFT often gives such a metal moments that the real one lacks, so this one's may not be real."]}, "run_times": {"this_property": ["The learned potential PET-OMat, first guess at the structure, which DFT may not use (8 atoms): 7 s on 4 vCPUs (Intel Xeon).", "The learned potential PET-OMat, screening and relaxations of candidate slabs, 3 runs (at most 96 atoms): from 26 s (1 face) to 2.5 min (12 faces) on 16 vCPUs (AMD EPYC), summing to 3.5 min.", "r²SCAN relaxation in a fixed cell, 3 runs (spin-polarised, cell with vacuum): from 38 s (40 atoms, 36 k-points, 5 steps) to 2.3 min (32 atoms, 49 k-points, 7 steps) on 16 vCPUs (AMD EPYC), summing to 3.8 min.", "r²SCAN single point, 6 runs (spin-polarised): from 11 s (8 atoms, 2,662 k-points) to 96 s (32 atoms, 121 k-points, cell with vacuum) on 16 vCPUs (AMD EPYC), summing to 4.2 min.", "Together these used 3.1 vCPU-hours.", "These runs were for 3 cuts of its faces together."]}}